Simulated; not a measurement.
{"material": "amorphous Sb₃₆Ge₂₄Te₂₆S₁₄", "nominal_atomic_percent": {"Ge": 24.0, "S": 14.0, "Sb": 36.0, "Te": 26.0}, "how_its_cells_were_made": "A learned potential (a NEP) cooled 6 melts of about 100 atoms (starting temperature 1200 K) at 0.7 K/ps, under 0.3 GPa, and another, PET-MAD, annealed them. VASP, in r²SCAN+rVV10 without spin, then relaxed each glass's atoms and volume at 0 K. The melts were cooled under a load, which was chosen to bring six trial glasses near their measured densities. So fast a quench leaves more disorder than a real glass has, and the composition may really crystallise or unmix.", "cell": "Number 4 of 6. One cell's values scatter about the glass's.", "atoms_in_the_cell": {"Ge": 24, "S": 14, "Sb": 36, "Te": 26}, "structure": {"method": "A learned potential's quench, last relaxed in r²SCAN+rVV10 by our DFT code.", "cubic_cell_side_angstrom": 14.382, "positions_angstrom": {"Ge": [[7.3, 5.98, 9.13], [3.9, 4.53, 2.54], [5.8, 12.7, 13.22], [1.62, 11.22, 2.29], [12.02, 5.61, 1.78], [6.42, 7.92, 7.89], [8.2, 10.15, 0.6], [4.88, 4.72, 6.17], [10.02, 1.24, 10.73], [5.38, 9.34, 12.2], [0.25, 3.8, 10.05], [10.95, 4.2, 8.91], [12.43, 0.71, 10.57], [4.33, 12.51, 10.25], [11.24, 5.47, 13.0], [9.86, 10.99, 6.99], [12.98, 13.22, 13.3], [6.6, 4.03, 7.84], [13.11, 10.07, 4.38], [0.16, 4.46, 3.7], [11.2, 9.87, 2.63], [5.08, 10.85, 5.11], [12.95, 1.95, 5.82], [1.14, 7.28, 2.17]], "S": [[9.51, 6.18, 8.58], [11.93, 2.86, 3.88], [12.53, 6.9, 14.33], [13.23, 1.02, 12.64], [8.85, 4.66, 5.07], [9.65, 11.1, 3.76], [13.32, 2.2, 9.13], [5.96, 10.9, 3.01], [9.5, 3.42, 10.75], [13.54, 6.71, 3.26], [6.13, 13.71, 11.22], [2.31, 5.67, 3.73], [7.25, 10.75, 12.97], [3.99, 11.26, 12.38]], "Sb": [[10.97, 13.6, 7.28], [1.23, 5.02, 7.86], [10.99, 8.17, 10.0], [4.46, 8.62, 0.42], [0.74, 13.97, 8.09], [3.92, 12.25, 1.27], [7.62, 2.81, 2.87], [6.9, 11.93, 6.78], [2.99, 2.86, 6.95], [10.8, 9.81, 14.25], [2.78, 2.13, 1.96], [8.78, 2.87, 6.83], [6.98, 3.17, 12.07], [0.39, 13.59, 2.81], [3.81, 5.1, 10.3], [0.68, 8.27, 9.65], [10.28, 1.45, 2.77], [6.58, 0.78, 1.04], [2.13, 3.4, 11.97], [10.64, 12.25, 12.5], [1.16, 11.32, 7.03], [6.62, 1.49, 5.29], [7.95, 12.3, 2.44], [10.11, 6.77, 5.73], [10.75, 2.65, 0.07], [12.86, 12.75, 9.38], [6.35, 5.96, 11.64], [8.44, 13.79, 5.02], [4.44, 8.31, 4.45], [6.18, 5.28, 3.81], [6.38, 10.19, 9.33], [3.13, 12.69, 5.42], [0.82, 11.88, 12.57], [1.16, 5.65, 13.62], [4.0, 7.17, 7.05], [4.67, 0.1, 3.06]], "Te": [[2.68, 10.25, 9.14], [9.23, 10.47, 9.66], [13.2, 4.61, 6.44], [8.68, 0.03, 8.86], [4.82, 13.82, 7.4], [2.11, 14.16, 10.55], [9.42, 7.43, 12.24], [2.64, 7.62, 11.55], [1.64, 9.22, 4.17], [12.79, 5.64, 10.62], [7.78, 8.38, 5.71], [12.35, 13.29, 1.46], [10.08, 7.4, 2.85], [12.02, 9.38, 6.75], [8.53, 4.35, 0.22], [13.2, 9.49, 11.49], [0.1, 3.61, 1.0], [13.11, 12.7, 5.0], [5.38, 2.48, 9.57], [3.99, 5.74, 0.09], [9.28, 0.38, 13.13], [0.42, 9.92, 0.38], [4.73, 2.26, 13.83], [7.04, 7.8, 1.11], [1.45, 1.89, 4.77], [1.94, 13.87, 14.35]]}}, "density": {"method": "The volume that VASP's r²SCAN+rVV10 gave after the learned potential's quench.", "known_error": "It was about 4% under the measured density in 32 chalcogenide glasses and films.", "g_per_cm3": 5.52}, "thermal_conductivity": {"method": "Calculated by the harmonic theory of Allen and Feldman, in r²SCAN+rVV10 without spin, by our plane-wave PAW DFT code. That relaxed the cell's atoms again at its volume, to 0.003 eV/Å, and found its force constants by perturbation theory, at 300 eV and Γ. They were interpolated to 4×4×4 wavevectors. The long-ranged forces of the Born charges are left out in this cell, where the filled and empty levels at that k-point, which may be a defect's, lie within 0.5 eV, and the levels there are smeared by 0.05 eV. A mode's diffusivity sums its couplings to the others by the heat flux, and we gave that sum's delta function a Gaussian's standard deviation of 0.35 meV, which is four spacings of the lower half of the modes. The modes have Bose–Einstein statistics, and the structure is frozen at every temperature. Anharmonicity, the long free paths of sound waves, any electrons' heat and a film's interfaces are left out.", "known_error": "It usually reads low, and it failed its check on changes. For about 35 chalcogenide glasses and films at room temperature, it gave a median of about 0.75 of the measured value, and 0.6 to 1.15 for eight in ten. Most bulk selenides read about 0.7, as did Ge₂Sb₂Te₅, the best-measured film, while one laboratory's films and two Te-rich glasses mostly read high. It followed the changes among bulk Ge–Ga–Se glasses, but among like tellurides it did worse than assuming none. Other temperatures are unchecked, and many such glasses soften or crystallise below 600 K.", "cautions": ["Some of these results are doubtful; see the notes after them."], "at_300_k_w_per_m_k": 0.184, "along_x_y_and_z_at_300_k_w_per_m_k": [0.194, 0.159, 0.198], "by_temperature_w_per_m_k": {"100 K": 0.171, "150 K": 0.178, "200 K": 0.181, "250 K": 0.183, "300 K": 0.184, "400 K": 0.185, "500 K": 0.185, "600 K": 0.185}, "notes_on_the_results": {"cautions": ["In this cell, some interpolated modes away from Γ are imaginary, and are left out."]}}, "run_times": ["r²SCAN+rVV10 relaxation, perturbation theory and Allen–Feldman sums in our DFT code (100 atoms): 844 s on 16 vCPUs (AMD EPYC)."]}